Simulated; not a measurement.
{"series": "Capture at the levels of C_Si–Hf_Si in β-Si₃N₄", "what_changes": "the charge", "about": "These values are gathered from the members' own records, and the series may have further members that aren't given here. A pair of members is compared in the methods that have both. The methods disagree on it if two put it in opposite orders, each by more than any stated margin, and it's otherwise too close to tell if one is within that margin. Signs are counted likewise. A percentage is null where the mean size is within the margin. Agreement between methods doesn't show that they're right.", "quantities": [{"quantity": "the level above the valence band, in eV", "methods_and_checks": ["DFT, in supercells of 120 to 224 sites, with the screened hybrid HSE06, r²SCAN with 1/ε∞ of exact exchange (DD-r²SCAN), the middle-range hybrid HISS and plain r²SCAN. Each has its own band edges and its own curves, along the line between the two charges' minima. A small v is a vacancy. HSE06's levels passed their lab check, missing 55 measured ones, mostly in Si, Ge and GaN, by 0.13 eV on average (10% of the gap), while HISS's and r²SCAN's failed it. HSE06's differences within a host missed by 0.14 eV, nearly their own mean size, its only three in oxides were about 0.4 eV too shallow, and no gate oxide or silicon nitride was checked."], "members": [{"member": "(0/-1)", "HSE06": 3.5, "DD-r²SCAN": 3.94, "HISS": 3.94, "r²SCAN": 2.82}, {"member": "(-1/-2)", "note": "Its own record has further notes. In C_Si–Hf_Si(-2), C has left its site.", "HSE06": 3.88, "DD-r²SCAN": 4.51, "HISS": 4.53, "r²SCAN": 3.28}, {"member": "(-2/-3)", "note": "Its own record has further notes. In C_Si–Hf_Si(-2), C has left its site. In C_Si–Hf_Si(-3), C has left its site.", "HSE06": 4.68, "DD-r²SCAN": 5.19, "HISS": 5.21, "r²SCAN": 3.99}], "agreement": {"margin": 0.03, "all methods": {"on_each_member's_sign": {"disagree": 0}, "on_each_pair's_order": {"disagree": 0}}, "DD-r²SCAN against HSE06": {"on_each_member's_sign": {"disagree": 0}, "on_each_pair's_order": {"disagree": 0}, "mean_difference": 0.527, "mean_absolute_difference_as_percent_of_the_mean_size": 13.1, "mean_absolute_difference_in_changes_between_members_as_percent_of_their_mean_size": 16.1}, "HISS against HSE06": {"on_each_member's_sign": {"disagree": 0}, "on_each_pair's_order": {"disagree": 0}, "mean_difference": 0.54, "mean_absolute_difference_as_percent_of_the_mean_size": 13.4, "mean_absolute_difference_in_changes_between_members_as_percent_of_their_mean_size": 17.8}, "r²SCAN against HSE06": {"on_each_member's_sign": {"disagree": 0}, "on_each_pair's_order": {"disagree": 0}, "mean_difference": -0.657, "mean_absolute_difference_as_percent_of_the_mean_size": 16.3, "mean_absolute_difference_in_changes_between_members_as_percent_of_their_mean_size": 7.6}}}, {"quantity": "the mean of the two charges' relaxation energies, in eV", "methods_and_checks": ["DFT, in supercells of 120 to 224 sites, with the screened hybrid HSE06, r²SCAN with 1/ε∞ of exact exchange (DD-r²SCAN), the middle-range hybrid HISS and plain r²SCAN. Each has its own band edges and its own curves, along the line between the two charges' minima. A small v is a vacancy. These missed their lab check: 20 in HSE06, mostly in GaN, were too large by 0.17 eV on average (53% of their mean), as an offset and not a factor, though changes within a host were good to 28%."], "members": [{"member": "(0/-1)", "HSE06": 0.91, "DD-r²SCAN": 0.97, "HISS": 0.97, "r²SCAN": 0.88}, {"member": "(-1/-2)", "note": "Its own record has further notes. In C_Si–Hf_Si(-2), C has left its site. r²SCAN's rests on an extended curve.", "HSE06": 2.36, "DD-r²SCAN": 2.53, "HISS": 2.61, "r²SCAN": 2.21}, {"member": "(-2/-3)", "note": "Its own record has further notes. In C_Si–Hf_Si(-2), C has left its site. In C_Si–Hf_Si(-3), C has left its site.", "HSE06": 0.87, "DD-r²SCAN": 0.94, "HISS": 0.96, "r²SCAN": 0.83}], "agreement": {"margin": 0.03, "all methods": {"on_each_member's_sign": {"disagree": 0}, "on_each_pair's_order": {"disagree": 0}}, "DD-r²SCAN against HSE06": {"on_each_member's_sign": {"disagree": 0}, "on_each_pair's_order": {"disagree": 0}, "mean_difference": 0.1, "mean_absolute_difference_as_percent_of_the_mean_size": 7.2, "mean_absolute_difference_in_changes_between_members_as_percent_of_their_mean_size": 7.4}, "HISS against HSE06": {"on_each_member's_sign": {"disagree": 0}, "on_each_pair's_order": {"disagree": 0}, "mean_difference": 0.133, "mean_absolute_difference_as_percent_of_the_mean_size": 9.7, "mean_absolute_difference_in_changes_between_members_as_percent_of_their_mean_size": 12.8}, "r²SCAN against HSE06": {"on_each_member's_sign": {"disagree": 0}, "on_each_pair's_order": {"disagree": 0}, "mean_difference": -0.0733, "mean_absolute_difference_as_percent_of_the_mean_size": 5.3, "mean_absolute_difference_in_changes_between_members_as_percent_of_their_mean_size": 8.1}}}, {"quantity": "the classical barrier to capturing an electron, in eV, where the level is in the gap and the curves give one under 2.5", "methods_and_checks": ["DFT, in supercells of 120 to 224 sites, with the screened hybrid HSE06, r²SCAN with 1/ε∞ of exact exchange (DD-r²SCAN), the middle-range hybrid HISS and plain r²SCAN. Each has its own band edges and its own curves, along the line between the two charges' minima. A small v is a vacancy. These missed their lab check: half of 16 in HSE06 were 0.12 to 2.3 eV where the measured activation energy is under 0.09, so a high one doesn't show that the real capture is slow."], "members": [{"member": "(0/-1)"}, {"member": "(-1/-2)", "note": "Its own record has further notes. In C_Si–Hf_Si(-2), C has left its site.", "HSE06": 0.04, "HISS": 0.06, "r²SCAN": 0.0}, {"member": "(-2/-3)", "note": "Its own record has further notes. In C_Si–Hf_Si(-2), C has left its site. In C_Si–Hf_Si(-3), C has left its site. DD-r²SCAN's rests on an extended curve.", "HSE06": 0.02, "HISS": 0.08, "r²SCAN": 0.02}]}, {"quantity": "the classical barrier to capturing a hole, in eV, where the level is in the gap and the curves give one under 2.5", "methods_and_checks": ["DFT, in supercells of 120 to 224 sites, with the screened hybrid HSE06, r²SCAN with 1/ε∞ of exact exchange (DD-r²SCAN), the middle-range hybrid HISS and plain r²SCAN. Each has its own band edges and its own curves, along the line between the two charges' minima. A small v is a vacancy. These missed their lab check: half of 16 in HSE06 were 0.12 to 2.3 eV where the measured activation energy is under 0.09, so a high one doesn't show that the real capture is slow."], "members": [{"member": "(0/-1)"}, {"member": "(-1/-2)", "note": "Its own record has further notes. In C_Si–Hf_Si(-2), C has left its site. HSE06's is 0.2 to 0.5, by where the extension begins. DD-r²SCAN's, HISS's and r²SCAN's rest on an extended curve. In HSE06 the range of the hole's barrier includes an extension from a point at which two orbitals seem to mix, which tends to be too high."}, {"member": "(-2/-3)", "note": "Its own record has further notes. In C_Si–Hf_Si(-2), C has left its site. In C_Si–Hf_Si(-3), C has left its site. HSE06's is over 2.5."}]}]}